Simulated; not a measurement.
{"formula": "Ca6GaN5", "space_group": "P6_3/mcm", "property": "point defect", "of": {"defect": "Ga on N's site", "site": ["N", "6g", 0.7036, 0, 0.25]}, "method": {"name": "HSE06 supercell at one k-point, with the atoms held where r²SCAN left them after a search in PBEsol, and corrected for its size", "program": "VASP 6.6.1, with our DFT code for the band gap and the permittivities, and pydefect 0.10.1 for the correction"}, "caution": "Some of these results are doubtful; see the notes after them.", "values": {"host_band_gap_eV": 1.63, "stable_charges": [4, 3, 2, 1, 0], "further_charges_may_be_stable": true, "transition_levels": [{"charges": "+4/+3", "above_valence_band_eV": 0.43, "below_conduction_band_eV": 1.21}, {"charges": "+3/+2", "above_valence_band_eV": 0.78, "below_conduction_band_eV": 0.86}, {"charges": "+2/+1", "above_valence_band_eV": null, "below_conduction_band_eV": null}, {"charges": "+1/0", "above_valence_band_eV": null, "below_conduction_band_eV": null}]}, "structure": {"cell": {"a": 6.287, "c": 12.131}, "sites": [["Ca", "12k", 0.4099, 0, 0.1228], ["Ga", "2a", 0, 0, 0.25], ["N", "4d", "1/3", "2/3", 0], ["N", "6g", 0.7036, 0, 0.25]], "relaxed_in": "r²SCAN", "starting_structure": "a calculated one from the Materials Project"}, "ground_state": {"method": "r²SCAN", "program": "our DFT code", "energy_above_hull_meV_per_atom": 0, "magnetic_order": "none"}, "notes_on_the_results": {"notes": ["Charges from +4 to −2 were calculated, in a supercell of 72 atoms whose images lie 10.9 Å apart. There, at one mean-value k-point, away from Γ, VASP relaxed 27 defect structures with PBEsol, and then, with r²SCAN, the best at each charge that the defect held. A relaxation stops, often at its first step in the second functional, once it is predicted to gain under 4 meV more in the first or 8 meV in the second, and that gain is counted. One that runs out of steps may have up to 50 meV left. The size correction (after Kumagai and Oba) uses a static permittivity of 13.4 to 14.7 by axis. Of two sites it is on the one that is lowest at a charge of −2, by 0.80 eV in PBEsol. Its other charges were started only there, and on another site its levels may differ.", "VASP then ran HSE06 on four of the defect's structures and on the perfect cell, with the atoms held. Those are the states that were stable in r²SCAN or might become so, and the hybrid hasn't tested any other charge. The valence-band top is the perfect cell's highest level, moved by r²SCAN's step from its k-point to the true top, and the gap of 1.6 eV is HSE06's by our DFT code.", "A carrier is widely spread in the hybrid. In so small a cell its exchange with itself and the size correction then make its level too deep, so that isn't settled.", "As the Fermi level rises through the gap, the defect's charge goes from +4 to +3, then +2, then +1, then 0. (+4/+3) lies 0.43 eV above the valence-band top and 1.21 eV below the conduction-band bottom. (+3/+2) lies 0.78 eV above the valence-band top and 0.86 eV below the conduction-band bottom. (+2/+1) isn't settled, and came out 1.47 eV above the valence-band top and 0.16 eV below the conduction-band bottom. (+1/0) isn't settled: at a charge of 0, a further electron may well be held like the one before it, but this method can't show by how much. It isn't known whether the defect can turn negative.", "Counting from the valence-band top, the study from r²SCAN's energies, in the same gap, has (+4/+3) at 0.43 eV; (+3/+2) at 0.75 eV; (+2/+1) not settled; (+1/0) not settled. Not all of that study's levels are settled.", "At a charge of +1, with one unpaired electron, it has 2 N at 2.13 Å, where N had 1 Ga at 1.86 Å and 2 Ca at 2.41 Å (of which 2 Ca are now 2.84 to 4.68 Å away and 1 Ga is now 2.83 Å away), and lies 2.7 Å off the site. At a charge of +2, it has 2 N at 2.10 Å, where N had 1 Ga at 1.86 Å and 2 Ca at 2.41 Å (of which 2 Ca are now 2.79 to 4.70 Å away and 1 Ga is now 2.87 Å away), and lies 2.7 Å off the site. At a charge of +3, with one unpaired electron and 73% of the atoms' spin on two Ga and four N, it has 2 N at 1.97 Å, where N had 1 Ga at 1.86 Å and 2 Ca at 2.41 Å (of which 2 Ca are now 2.73 to 4.23 Å away and 1 Ga is now 2.72 Å away), and lies 2.3 Å off the site, and one Ca atom has moved 1.0 Å away from the defect's site. At a charge of +4, it has 2 N at 1.92 Å, where N had 1 Ga at 1.86 Å and 2 Ca at 2.41 Å (of which 2 Ca are now 2.71 to 4.00 Å away and 1 Ga is now 2.74 Å away), and lies 2.2 Å off the site, and one Ca atom has moved 1.2 Å away from the defect's site.", "At a charge of +1 a carrier has a wide orbital, which in so small a cell gains up to 0.11 eV too much by exchange with itself, so it may be bound that much less.", "Not every starting structure settled in the search for a distortion that traps an electron at a charge of +2, so a lower state at a charge of +1 may have been missed.", "No charge more positive than +4 was calculated, though it may reach one, so a level may be missing. At a charge of +1, +2, +3 and +4 it has moved so far that it is really an interstitial beside a vacancy. Only the nearest neighbours are listed, so longer bonds may be left out.", "The remaining notes are on the crystal's structure and ground state.", "At its size, the gap in r²SCAN is typically 20 to 40% too narrow, by our tests, and can be under half the real one."], "on_the_method": {"known_error": "This sort of defect wasn't checked systematically, but donors' levels deeper than 0.1 eV were 0.3 eV from measured ones on average, and anion vacancies' 0.5 eV."}}, "run_times": {"this_property": ["Our DFT code, r²SCAN single point (24 atoms, 32 k-points): 11 s on 4 vCPUs (AMD EPYC).", "Our DFT code, HSE06 single point with band energies (24 atoms, 75 k-points, bands at 1 k-point): 2.5 min on 16 vCPUs (AMD EPYC).", "Our DFT code, r²SCAN single point with band energies (24 atoms, 75 k-points, bands at 4 k-points): 15 s on 4 vCPUs (AMD EPYC).", "Our DFT code, r²SCAN DFPT Γ-point phonons, permittivity and Born charges with their ground state (24 atoms, 75 k-points, further k-points of its own for the field's response): 82 s on 16 vCPUs (AMD EPYC).", "pydefect, finite-size charge corrections, 34 runs: 2 to 3 s each on 4 vCPUs, summing to 84 s.", "Its runs, timed or not, include those on the perfect crystal, and the semilocal search for the defect's structures."]}}